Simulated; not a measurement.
{"formula": "Y3Ni3Ga8", "space_group": "Cm", "property": "relaxed structure and formation energy", "method": {"name": "r²SCAN", "program": "dft", "known_error": "On alloys and other crystals with few anions or none in our tests, it missed measured formation enthalpies by 0.05 eV per atom and volumes by 1.5% on average. Its competing phases and elements may have used any of our builds. Put on one zero, their energies agreed within 0.13 meV per atom in nine of ten, but about one magnetic run in fifty ended in another state."}, "notes": ["A learned potential took the relaxation's first steps, and DFT finished it. No distortion of lower symmetry was looked for, except any that an order of spins or orbitals brings, so the crystal may be unstable against one.", "The hull is built from a list of measured and predicted phases of these elements, in the same method. Most of those were relaxed by a learned potential and then loosely by DFT, which in a few left the potential's cell as it was.", "In our tests the cohesive energies of 22 transition metals missed by 0.4 eV per atom on average, and a compound carries its elements' errors in proportion.", "The states at the Fermi level are averaged over about 0.1 eV.", "A label such as Y1 counts that element's sites, in the structure's order.", "The formation energy is relative to hcp Y (ferromagnetic in r²SCAN, unlike the real metal; the moments lower that metal by about 40 meV per Y atom), ferromagnetic fcc Ni and α-Ga.", "Our list of phases has no other structure of this formula, so none was compared.", "The relaxed crystal is itself among the listed phases, one from the Materials Project."], "structure": {"cell": {"a": 15.442, "b": 4.109, "c": 9.492, "beta": 127}, "sites": [["Y", "2a", 0, 0, 0], ["Y", "2a", 0.2981, 0, 0.2878], ["Y", "2a", 0.6245, 0, 0.6209], ["Ni", "2a", 0.6452, 0, 0.0092], ["Ni", "2a", 0.6514, 0, 0.2783], ["Ni", "2a", 0.968, 0, 0.3182], ["Ga", "2a", 0.1518, 0, 0.4117], ["Ga", "2a", 0.1513, 0, 0.8841], ["Ga", "2a", 0.3084, 0, 0.8062], ["Ga", "2a", 0.4646, 0, 0.732], ["Ga", "2a", 0.468, 0, 0.1987], ["Ga", "2a", 0.8061, 0, 0.5803], ["Ga", "2a", 0.8066, 0, 0.0298], ["Ga", "2a", 0.9651, 0, 0.5592]], "relaxed_in": "r²SCAN", "before_relaxation": {"source": "a calculated one from the Materials Project", "space_group": "Cm", "cell": {"a": 15.521, "b": 4.161, "c": 9.56, "beta": 127.16}, "sites": [["Y", "2a", 0, 0, 0], ["Y", "2a", 0.2984, 0, 0.29], ["Y", "2a", 0.6212, 0, 0.6199], ["Ni", "2a", 0.6473, 0, 0.0137], ["Ni", "2a", 0.6524, 0, 0.2776], ["Ni", "2a", 0.9649, 0, 0.3199], ["Ga", "2a", 0.1492, 0, 0.41], ["Ga", "2a", 0.1538, 0, 0.887], ["Ga", "2a", 0.3071, 0, 0.8029], ["Ga", "2a", 0.4648, 0, 0.735], ["Ga", "2a", 0.4671, 0, 0.1986], ["Ga", "2a", 0.8039, 0, 0.5855], ["Ga", "2a", 0.8064, 0, 0.023], ["Ga", "2a", 0.9631, 0, 0.5632]]}}, "values": {"formation_energy_eV_per_atom": -0.598, "energy_above_hull_meV_per_atom": 62, "cohesive_energy_eV_per_atom": 4.1, "band_gap_eV": 0.0, "states_at_fermi_level_per_eV_per_atom": 0.44, "unenhanced_sommerfeld_coefficient_mJ_per_K2_per_mol_of_atoms": 1.04, "density_g_per_cm3": 6.91, "volume_Å3_per_atom": 17.18, "magnetic_order": "none", "dimensions_of_bonding": 3, "is_polar": true, "nearest_neighbours_Å": {"Ni–Ga": 2.31, "Ga–Ga": 2.58, "Y–Ga": 2.98, "Y–Ni": 3.0}, "neighbours": {"Y1": "5 Ni (2 at 3.00, 2 at 3.04 and 1 at 3.34 Å), 10 Ga at 3.02 to 3.24 Å and 1 Y at 3.68 Å", "Y2": "6 Ni (2 at 3.02, 2 at 3.05 and 2 at 3.21 Å), 10 Ga at 3.06 to 3.40 Å and 1 Y at 3.68 Å", "Y3": "12 Ga at 2.98 to 3.22 Å and 2 Ni at 3.16 Å", "Ni1 and Ni2": "4 Ga at 2.38 to 2.45 Å, 1 Ni at 2.50 Å and 4 Y at 3.00 to 3.05 Å", "Ni3": "5 Ga at 2.31 to 2.41 Å and 4 Y (2 at 3.16 and 2 at 3.21 Å)", "Ga1": "3 Ni at 2.41 Å, 5 Ga (2 at 2.81, 1 at 3.00 and 2 at 3.08 Å) and 4 Y (2 at 3.06, 1 at 3.11 and 1 at 3.12 Å)", "Ga2 and Ga7": "2 Ni at 2.34 to 2.40 Å (115 to 118° apart), 6 Ga at 2.67 to 3.10 Å and 4 Y at 3.06 to 3.26 Å [distorted cuboctahedron]", "Ga3": "8 Ga at 2.89 to 3.00 Å and 4 Y (2 at 3.06 and 2 at 3.13 Å) [cuboctahedron]", "Ga4 and Ga6": "1 Ni at 2.38 to 2.42 Å, 7 Ga at 2.58 to 3.10 Å and 4 Y at 3.05 to 3.40 Å", "Ga5": "3 Ni (2 at 2.35 and 1 at 2.45 Å), 5 Ga (2 at 2.86, 1 at 2.98 and 2 at 3.08 Å) and 4 Y (2 at 3.02 and 2 at 3.20 Å)", "Ga8": "1 Ni at 2.31 Å, 4 Ga (1 at 2.58, 2 at 2.63 and 1 at 2.67 Å) and 4 Y (2 at 2.98 and 2 at 3.08 Å)"}, "lowest_mixture_of_other_formulas": [{"formula": "YNiGa2", "space_group": "Cmmm", "share_of_atoms": 0.476, "formation_energy_eV_per_atom": -0.708, "structure_is_by_analogy": true}, {"formula": "YGa2", "space_group": "P6/mmm", "share_of_atoms": 0.286, "formation_energy_eV_per_atom": -0.773, "structure_is_from": "the Materials Project"}, {"formula": "Ni2Ga3", "space_group": "P-3m1", "share_of_atoms": 0.238, "formation_energy_eV_per_atom": -0.426, "structure_is_from": "the Materials Project"}], "energy_above_that_mixture_meV_per_atom": 62}, "notes_on_the_results": {"notes": ["The YNiGa₂ in the mixture lies 14 meV per atom below a measured form, which is in space group Cmcm (COD 1523101).", "No lower state came from starting with parallel or opposed spins."]}, "run_times": {"relaxation_and_ground_state": ["The learned potential PET-OMat, first guess at the structure, which DFT may not use (14 atoms): 8 s on 4 vCPUs (Intel Xeon).", "r²SCAN single point, 13 runs: from 23 s (14 atoms, 135 k-points, light settings) to 3.6 min (28 atoms, 90 k-points, spin-polarised, light settings) on 4 vCPUs, summing to 17 min.", "r²SCAN relaxation (14 atoms, 160 k-points, 5 steps): 42 s on 4 vCPUs (AMD EPYC 9R45).", "r²SCAN single point with band energies (14 atoms, 225 k-points, bands at 258 k-points): 3.8 min on 4 vCPUs (Intel Xeon Platinum 8259CL).", "Together these used 88 vCPU-minutes."]}}